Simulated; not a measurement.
{"formula": "C20H24N4O8", "space_group": "P-1", "property": "orbital make-up of the electronic states", "method": {"name": "r²SCAN+rVV10, with Löwdin's projections of the states", "program": "our DFT code", "known_error": "In our tests on 61 crystals, our DFT code and VASP agreed within 0.05 eV on a centre and 1 point on a share nine times in ten, but another choice of orbitals often changes a share by 10 to 60% of itself, and typically moves a centre by 0.1 eV, or by 0.3 for an early metal's d and 0.7 for a metal's p."}, "notes": ["Our DFT code projects the states on free atoms' orbitals, made orthogonal by Löwdin's method, and our own script averages over energy, so counts and shares are approximate.", "A shell's centre is the mean energy of the middle 80% of its filled states, over all its element's atoms, and its marks are the means around their 10% and 90% points. Its count includes its share of the bonds, so a formally empty shell has one too.", "Energies are from the valence-band top, and states are counted down to −12 eV. A shell may have gaps between its marks, so its centre is a mean and needn't be a level. Weight in a distant band can pull a mark far out, and the centre too.", "The shares of the highest filled and the lowest empty state are means over any states that are degenerate with them. Those within 0.3 eV can differ, since a flatter band nearby can outweigh that state.", "The rest of the states lies in shells that aren't named, such as most elements' outer s, or in no orbital, as between the atoms."], "caution": "Some of these results are doubtful; see the notes after them.", "values": {"filled_shells": {"C 2p": {"electrons_per_atom": 2.5, "centre_eV": -5.67, "lower_mark_eV": -9.4, "upper_mark_eV": -2.2}, "H 1s": {"electrons_per_atom": 0.6, "centre_eV": -6.64, "lower_mark_eV": -10.2, "upper_mark_eV": -4.0}, "O 2p": {"electrons_per_atom": 4.7, "centre_eV": -4.12, "lower_mark_eV": -8.2, "upper_mark_eV": -1.7}, "N 2p": {"electrons_per_atom": 3.6, "centre_eV": -6.22, "lower_mark_eV": -10.1, "upper_mark_eV": -1.3}}, "shares_within_0.3_eV_of_the_valence_band_top_percent": {"C 2p": 50, "N 2p": 45, "H 1s": 4, "O 2p": 1, "the rest": 1}, "shares_within_0.3_eV_of_the_conduction_band_bottom_percent": {"C 2p": 69, "O 2p": 27, "the rest": 4}, "shares_of_the_highest_filled_state_percent": {"C 2p": 49, "N 2p": 45, "H 1s": 4, "the rest": 1}, "shares_of_the_lowest_empty_state_percent": {"C 2p": 71, "O 2p": 25, "the rest": 3}}, "structure": {"cell": {"a": 3.851, "b": 9.318, "c": 13.91, "alpha": 93.47, "beta": 93.93, "gamma": 92.38}, "sites": [["C", "2i", 0.0047, 0.3973, 0.1649], ["C", "2i", 0.0741, 0.0194, 0.5439], ["C", "2i", 0.0939, 0.2767, 0.2168], ["C", "2i", 0.1339, 0.5291, 0.2035], ["C", "2i", 0.1725, 0.172, 0.5762], ["C", "2i", 0.2069, 0.6197, 0.9295], ["C", "2i", 0.3105, 0.2897, 0.2992], ["C", "2i", 0.436, 0.0848, 0.8778], ["C", "2i", 0.4442, 0.0075, 0.0442], ["C", "2i", 0.448, 0.4272, 0.3342], ["H", "2i", -0.0118, 0.1706, 0.1909], ["H", "2i", 0.0742, 0.6295, 0.1718], ["H", "2i", 0.0587, 0.6712, 0.9854], ["H", "2i", 0.1336, 0.9379, 0.5944], ["H", "2i", 0.2407, 0.4474, 0.5656], ["H", "2i", 0.2405, 0.6346, 0.5531], ["H", "2i", 0.2836, 0.5156, 0.9529], ["H", "2i", 0.2643, 0.0901, 0.0614], ["H", "2i", 0.381, 0.1973, 0.3385], ["H", "2i", 0.4416, 0.6877, 0.925], ["H", "2i", 0.452, 0.6433, 0.3105], ["H", "2i", 0.4376, 0.0963, 0.7384], ["O", "2i", 0.0835, 0.2703, 0.5237], ["O", "2i", 0.2726, 0.1926, 0.8917], ["O", "2i", 0.3516, 0.194, 0.6568], ["O", "2i", 0.5239, 0.0339, 0.7924], ["N", "2i", 0.3265, 0.5502, 0.5896], ["N", "2i", 0.3443, 0.5417, 0.286]], "relaxed_in": "r²SCAN+rVV10", "starting_structure": "a measured one from the Crystallography Open Database"}, "ground_state": {"method": "r²SCAN+rVV10", "program": "our DFT code", "energy_above_hull_meV_per_atom": 167, "magnetic_order": "none"}, "notes_on_the_results": {"notes": ["What a shell has below the lowest energy that is counted, as in the 2s bands of N, O and F, is left out, so its count can be short. That limit may run through a band here, so the marks and centres of H 1s and N 2p may depend on it.", "The remaining notes are on the crystal's structure and ground state.", "Its volume ends 5% smaller than in the measured structure from which it began. The calculation leaves out thermal and zero-point expansion.", "In our tests on crystals of molecules, so narrow a gap in r²SCAN+rVV10 was typically 25 to 40% narrower than HSE06's, which may itself be too narrow."]}, "run_times": {"this_property": ["Our DFT code, r²SCAN+rVV10 single point with density of states (56 atoms, 63 k-points, 360-point k-mesh for the density of states): 58 s on 16 vCPUs (AMD EPYC)."]}}